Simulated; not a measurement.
{"formula": "CuZnCr4S8", "space_group": "F-43m", "property": "relaxed structure and formation energy", "method": {"name": "r²SCAN", "program": "dft", "known_error": "On magnetic metals in our tests, it missed measured formation enthalpies by 0.08 eV per atom and volumes by 2% on average. Its competing phases and elements may have used any of our builds. Put on one zero, their energies agreed within 0.13 meV per atom in nine of ten, but about one magnetic run in fifty ended in another state."}, "notes": ["A learned potential took the relaxation's first steps, and DFT finished it. No distortion of lower symmetry was looked for, except any that an order of spins or orbitals brings, so the crystal may be unstable against one.", "The hull is built from a list of measured and predicted phases of these elements, in the same method. Most of those were relaxed by a learned potential and then loosely by DFT, which in a few left the potential's cell as it was.", "In our tests the cohesive energies of 22 transition metals missed by 0.4 eV per atom on average, and a compound carries its elements' errors in proportion.", "The states at the Fermi level are averaged over about 0.1 eV.", "A label such as S1 counts that element's sites, in the structure's order.", "Our list of phases has no other structure of this formula, so none was compared.", "Without a U, r²SCAN can turn an insulating sulfide or selenide with moments into a metal, as r²SCAN did GaV₄S₈ in our tests, though most such metals had no gap in HSE06 either.", "r²SCAN can give a metal moments that are too large, or that the real one lacks, and can choose the wrong order."], "structure": {"cell": {"a": 9.923}, "sites": [["Cu", "4a", 0, 0, 0], ["Zn", "4c", 0.25, 0.25, 0.25], ["Cr", "16e", 0.6265, 0.6265, 0.6265], ["S", "16e", 0.3845, 0.3845, 0.3845], ["S", "16e", 0.8675, 0.8675, 0.8675]], "relaxed_in": "r²SCAN", "before_relaxation": {"source": "a guess, made by putting other elements into another crystal's structure, and relaxing or resizing it with learned potentials", "space_group": "F-43m", "cell": {"a": 9.935}, "sites": [["Cu", "4a", 0, 0, 0], ["Zn", "4c", 0.25, 0.25, 0.25], ["Cr", "16e", 0.6266, 0.6266, 0.6266], ["S", "16e", 0.3843, 0.3843, 0.3843], ["S", "16e", 0.8674, 0.8674, 0.8674]]}}, "values": {"formation_energy_eV_per_atom": -0.972, "energy_above_hull_meV_per_atom": 9, "cohesive_energy_eV_per_atom": 4.04, "band_gap_eV": 0.0, "states_at_fermi_level_per_eV_per_atom": 0.43, "unenhanced_sommerfeld_coefficient_mJ_per_K2_per_mol_of_atoms": 1.01, "density_g_per_cm3": 4.03, "volume_Å3_per_atom": 17.45, "magnetic_order": "ferromagnetic", "kind_of_order_is_decided_in_this_method": true, "net_moment_μB_per_formula_unit": 11.0, "dimensions_of_bonding": 3, "is_polar": false, "nearest_neighbours_Å": {"Cu–S": 2.28, "Zn–S": 2.31, "Cr–S": 2.39}, "neighbours": {"Cu": "4 S at 2.28 Å [CuS₄ tetrahedron]", "Zn": "4 S at 2.31 Å [ZnS₄ tetrahedron]", "Cr": "6 S (3 at 2.39 and 3 at 2.41 Å) [CrS₆ octahedron, angles 85 to 94°]", "S1": "1 Zn at 2.31 Å and 3 Cr at 2.41 Å", "S2": "1 Cu at 2.28 Å and 3 Cr at 2.39 Å"}, "shortest_distances_of_other_pairs_Å": {"Cr–Cr": 3.47}, "lowest_mixture_of_other_formulas": [{"formula": "CuCr2S4", "space_group": "Fd-3m", "share_of_atoms": 0.5, "formation_energy_eV_per_atom": -0.89, "structure_is_from": "the Materials Project"}, {"formula": "ZnCr2S4", "space_group": "Fd-3m", "share_of_atoms": 0.5, "formation_energy_eV_per_atom": -1.072, "structure_is_from": "the Materials Project"}], "energy_above_that_mixture_meV_per_atom": 9}, "notes_on_the_results": {"notes": ["Through its 4 S, Cu shares corners with 12 Cr. Through its 4 S, Zn shares corners with 12 Cr. Through its 6 S, Cr shares edges with 6 Cr, and corners with 3 Cu and 3 Zn.", "The formation energy is relative to fcc Cu, hcp Zn, antiferromagnetic bcc Cr and orthorhombic S₈.", "The relaxed crystal is itself among the listed phases, one built by analogy with a form of CuZnCr₄Se₈.", "Its Fermi level lies about 0.2 eV below a gap of about 0.7 eV, with 1 hole between them for every 14 atoms."]}, "run_times": {"relaxation_and_ground_state": ["The learned potential PET-OMat, first guess at the structure, which DFT may not use (14 atoms): 9 s on 4 vCPUs (AMD EPYC).", "r²SCAN single point, 6 runs (14 atoms): from 9 s (5×5×5 k-mesh, light settings) to 36 s (7×7×7 k-mesh, spin-polarised) on 4 vCPUs (AMD EPYC), summing to 2.1 min.", "r²SCAN single point, 6 runs (spin-polarised): from 13 s (28 atoms, 64 k-points, light settings) to 33 s (28 atoms, 256 k-points) on 16 vCPUs (AMD EPYC), summing to 1.9 min.", "r²SCAN relaxation, 2 runs (spin-polarised): 18 s (14 atoms, 6×6×6 k-mesh, 5 steps) and 50 s (28 atoms, 108 k-points, 6 steps) on 16 vCPUs (AMD EPYC).", "r²SCAN single point with band energies, 2 runs (14 atoms, 8×8×8 k-mesh, spin-polarised): 14 s (bands at 2 k-points) and 26 s (bands at 45 k-points) on 16 vCPUs (AMD EPYC).", "Together these used 68 vCPU-minutes."]}}